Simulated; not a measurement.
{"formula": "Ta2AlC", "space_group": "P6_3/mmc", "property": "electric field gradients and quadrupole couplings", "method": {"name": "r²SCAN", "program": "dft", "known_error": "In our tests on 74 crystals, 83 quadrupole couplings of various elements lay typically 10% from the measured ones, and within 25% four times in five, though small ones can be far off."}, "notes": ["The gradients are for atoms at rest. Vzz is the tensor's principal value of largest size. A coupling is the size of eQVzz/h, for the isotope's tabulated quadrupole moment Q (Stone, IAEA, INDC(NDS)-0833, 2021).", "Spin–orbit coupling is left out, which can move the gradients at and beside Ta. In our tests it moved some heavy elements' by next to nothing, and Bi's in Bi₂Se₃ by over half."], "caution": "Some of these results are doubtful; see the notes after them.", "values": {"sites": {"Ta": {"Vzz_1e21_V_per_m2": 12.3, "asymmetry": 0.0, "isotope": "181Ta", "quadrupole_coupling_size_MHz": 940, "highest_NQR_line_MHz": 202}, "Al": {"Vzz_1e21_V_per_m2": -3.91, "asymmetry": 0.0, "Vzz_axis": "along c", "isotope": "27Al", "quadrupole_coupling_size_MHz": 13.9, "highest_NQR_line_MHz": 4.16}, "C": {"Vzz_1e21_V_per_m2": 0.2, "asymmetry": 0.0}}}, "structure": {"cell": {"a": 3.075, "c": 13.931}, "sites": [["Ta", "4f", "1/3", "2/3", 0.5904], ["Al", "2c", "1/3", "2/3", 0.25], ["C", "2a", 0, 0, 0]], "relaxed_in": "r²SCAN", "starting_structure": "a calculated one from the Materials Project"}, "ground_state": {"method": "r²SCAN", "program": "dft", "energy_above_hull_meV_per_atom": 5, "magnetic_order": "none"}, "notes_on_the_results": {"notes": ["By Löwdin's projections, Al's p orbital along the axis of Vzz holds 0.98 electrons, and the two across it 0.68 each on average. These counts move charge from anions to cations, so they compare only between sites with like neighbours, and to about 0.03 electron. They can explain a change of tens of percent in a gradient, but no smaller one.", "At Ta and C, a coarser mesh of k-points may change the gradient by up to a quarter, or by 0.04 × 10²¹ V/m² where it is small."]}, "run_times": {"this_property": ["r²SCAN single point with electric field gradients (8 atoms, 4,374 k-points): 5 s on 16 vCPUs (Intel Xeon).", "r²SCAN single point with electric field gradients (8 atoms, 2,205 k-points): 15 s on 4 vCPUs (Intel Xeon).", "r²SCAN single point (8 atoms, 1,024 k-points): 14 s on 4 vCPUs (Intel Xeon).", "Together these used 3.3 vCPU-minutes."]}}